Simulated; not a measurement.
{"formula": "Pd5Au6Bi", "space_group": "Immm", "property": "electric field gradients and quadrupole couplings", "method": {"name": "r²SCAN", "program": "our DFT code", "known_error": "These runs use's own PAW data, which differ from the ground state's."}, "notes": ["Spin–orbit coupling is left out, which can move the gradients at and beside Au and Bi. In our tests it moved some heavy elements' by next to nothing, and Bi's in Bi₂Se₃ by over half."], "values": {"sites": {"Pd1": {"Vzz_1e21_V_per_m2": -0.73, "asymmetry": 0.33, "isotope": "105Pd", "quadrupole_coupling_size_MHz": 11.6, "highest_NQR_line_MHz": 3.4}, "Pd2": {"Vzz_1e21_V_per_m2": -3.59, "asymmetry": 0.65, "isotope": "105Pd", "quadrupole_coupling_size_MHz": 57.3, "highest_NQR_line_MHz": 16.1}, "Pd3": {"Vzz_1e21_V_per_m2": null}, "Au1": {"Vzz_1e21_V_per_m2": -5.37, "asymmetry": 0.23, "isotope": "197Au", "quadrupole_coupling_size_MHz": 71.0, "highest_NQR_line_MHz": 35.8}, "Au2": {"Vzz_1e21_V_per_m2": 7.15, "asymmetry": 0.02, "isotope": "197Au", "quadrupole_coupling_size_MHz": 94.6, "highest_NQR_line_MHz": 47.3}, "Bi": {"Vzz_1e21_V_per_m2": 41.1, "asymmetry": 0.08, "Vzz_axis": "along b", "isotope": "209Bi", "quadrupole_coupling_size_MHz": 419, "highest_NQR_line_MHz": 69.8}}}, "structure": {"cell": {"a": 4.174, "b": 8.155, "c": 12.086}, "sites": [["Pd", "2a", 0, 0, 0], ["Pd", "4i", 0, 0, 0.3446], ["Pd", "4j", 0.5, 0, 0.1769], ["Au", "4h", 0, 0.2773, 0.5], ["Au", "8l", 0, 0.234, 0.1711], ["Bi", "2d", 0.5, 0, 0.5]], "relaxed_in": "r²SCAN", "starting_structure": "a calculated one from the Alexandria database"}, "ground_state": {"method": "r²SCAN", "program": "our DFT code", "energy_above_hull_meV_per_atom": 46, "magnetic_order": "none"}, "notes_on_the_results": {"notes": ["The gradients are for atoms at rest. Vzz is the tensor's principal value of largest size. A coupling is the size of eQVzz/h, for the isotope's tabulated quadrupole moment Q (Stone, IAEA, INDC(NDS)-0833, 2021, and for Bi arXiv:2503.19488). A site's number counts its element's sites in the structure's order.", "In 10²¹ V/m², Vzz comes out as +0.39 (asymmetry 0.73) at Pd3. That isn't given as a value, since it changes much with the k-points.", "By Löwdin's projections in our DFT code, Bi's p orbital along the axis of Vzz holds 1.00 electrons, and the two across it 1.08 each on average. These counts move charge from anions to cations, so they compare only between sites with like neighbours, and to about 0.03 electron. In our tests an imbalance of under 0.2 electron followed the gradient poorly.", "The gradient at Pd1 and Pd2 is what is left of large parts that cancel. In our repeats of gradients over 0.3 × 10²¹ V/m² that passed our other checks, our DFT code's and VASP's sizes differed by over a quarter at 3 of 36 sites of Pd.", "The gradient at Au1 and Au2 is less sure than the known error says. Those of linear gold(I) were 11 to 38% too small, and those of square-planar gold(III) up to 1.9 mm/s off, most of all where the measured one is near zero.", "At Pd1, Pd2, Au1 and Au2, a coarser mesh of k-points may change the gradient by up to a quarter, or by 0.04 × 10²¹ V/m² where it is small."]}, "run_times": {"this_property": ["Our DFT code, r²SCAN single point with electric field gradients (12 atoms, 1,080 k-points): 3.4 min on 4 vCPUs (Intel Xeon).", "Our DFT code, r²SCAN single point with electric field gradients on a coarser k-mesh as a check (12 atoms, 432 k-points): 86 s on 4 vCPUs (Intel Xeon).", "Our DFT code, r²SCAN single point (12 atoms, 432 k-points): 38 s on 4 vCPUs (AMD EPYC).", "Together these used 22 vCPU-minutes."]}}